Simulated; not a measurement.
{"formula": "Sr3Ni4Si4", "space_group": "Immm", "property": "relaxed structure and formation energy", "method": {"name": "r²SCAN", "program": "dft", "known_error": "On alloys and other crystals with few anions or none in our tests, it missed measured formation enthalpies by 0.05 eV per atom and volumes by 1.5% on average. Its competing phases and elements may have used any of our builds. Put on one zero, their energies agreed within 0.13 meV per atom in nine of ten, but about one magnetic run in fifty ended in another state."}, "notes": ["A learned potential took the relaxation's first steps, and DFT finished it. No distortion of lower symmetry was looked for, except any that an order of spins or orbitals brings, so the crystal may be unstable against one.", "The hull is built from a list of measured and predicted phases of these elements, in the same method. Most of those were relaxed by a learned potential and then loosely by DFT, which in a few left the potential's cell as it was.", "In our tests the cohesive energies of 22 transition metals missed by 0.4 eV per atom on average, and a compound carries its elements' errors in proportion.", "The states at the Fermi level are averaged over about 0.1 eV.", "A label such as Sr1 counts that element's sites, in the structure's order.", "The formation energy is relative to fcc Sr (ferromagnetic in r²SCAN, unlike the real metal; the moments lower that metal by about 8 meV per Sr atom), ferromagnetic fcc Ni and diamond Si.", "Our list of phases has no other structure of this formula, so none was compared."], "values": {"formation_energy_eV_per_atom": -0.473, "energy_above_hull_meV_per_atom": 94, "cohesive_energy_eV_per_atom": 4.35, "band_gap_eV": 0.0, "states_at_fermi_level_per_eV_per_atom": 0.54, "unenhanced_sommerfeld_coefficient_mJ_per_K2_per_mol_of_atoms": 1.27, "density_g_per_cm3": 4.89, "volume_Å3_per_atom": 18.83, "magnetic_order": "none", "dimensions_of_bonding": 3, "is_polar": false, "nearest_neighbours_Å": {"Ni–Si": 2.32, "Sr–Ni": 3.1, "Sr–Si": 3.14}, "neighbours": {"Sr1": "8 Si at 3.21 Å and 4 Ni at 3.23 Å", "Sr2": "8 Ni (2 at 3.10, 4 at 3.17 and 2 at 3.25 Å) and 6 Si (2 at 3.14 and 4 at 3.26 Å) [1 more Si at 3.44 Å]", "Ni1": "4 Si (2 at 2.32 and 2 at 2.41 Å), 4 Ni at 2.98 Å and 4 Sr (2 at 3.10 and 2 at 3.25 Å)", "Ni2": "3 Si (2 at 2.35 and 1 at 2.39 Å) and 6 Sr (4 at 3.17 and 2 at 3.23 Å)", "Si1": "2 Ni at 2.35 Å, 1 Si at 2.40 Å and 6 Sr (2 at 3.14 and 4 at 3.21 Å)", "Si2": "5 Ni (2 at 2.32, 1 at 2.39 and 2 at 2.41 Å) and 4 Sr at 3.26 Å [1 more Sr at 3.44 Å]"}, "lowest_mixture_of_other_formulas": [{"formula": "SrNiSi", "space_group": "P2_13", "share_of_atoms": 0.545, "formation_energy_eV_per_atom": -0.552, "structure_is_by_analogy": true}, {"formula": "SrNi2Si2", "space_group": "Cmcm", "share_of_atoms": 0.455, "formation_energy_eV_per_atom": -0.585, "structure_is_by_analogy": true}], "energy_above_that_mixture_meV_per_atom": 94}, "structure": {"cell": {"a": 4.074, "b": 4.354, "c": 23.355}, "sites": [["Sr", "2a", 0, 0, 0], ["Sr", "4j", 0.5, 0, 0.1484], ["Ni", "4i", 0, 0, 0.2483], ["Ni", "4j", 0.5, 0, 0.398], ["Si", "4i", 0, 0, 0.4486], ["Si", "4j", 0.5, 0, 0.2956]], "relaxed_in": "r²SCAN", "before_relaxation": {"source": "a calculated one from the Alexandria database", "space_group": "Immm", "cell": {"a": 4.11, "b": 4.365, "c": 23.438}, "sites": [["Sr", "2a", 0, 0, 0], ["Sr", "4j", 0.5, 0, 0.1483], ["Ni", "4i", 0, 0, 0.2484], ["Ni", "4j", 0.5, 0, 0.3983], ["Si", "4i", 0, 0, 0.4488], ["Si", "4j", 0.5, 0, 0.2958]]}}, "notes_on_the_results": {"notes": ["No lower state came from starting with parallel or opposed spins."]}, "run_times": {"relaxation_and_ground_state": ["The learned potential PET-OMat, first guess at the structure, which DFT may not use (11 atoms): 11 s on 4 vCPUs (AMD EPYC).", "r²SCAN single point, 9 runs (11 atoms): from 11 s (160 k-points, light settings) to 31 s (160 k-points, spin-polarised, light settings) on 4 vCPUs (AMD EPYC), summing to 2.8 min.", "r²SCAN single point, 3 runs: from 9 s (11 atoms, 480 k-points) to 12 s (22 atoms, 80 k-points, spin-polarised, light settings) on 16 vCPUs (AMD EPYC), summing to 33 s.", "r²SCAN relaxation (11 atoms, 200 k-points, 5 steps): 11 s on 16 vCPUs (AMD EPYC).", "r²SCAN single point with band energies (11 atoms, 240 k-points, bands at 186 k-points): 15 s on 16 vCPUs (AMD EPYC).", "Together these used 28 vCPU-minutes."]}}